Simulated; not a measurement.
{"formula": "ErBiW2O9", "space_group": "Pnma", "property": "relaxed structure and ground state", "method": {"name": "AM05", "program": "VASP 6.6.1", "in_general": "The crystal is relaxed with density functional theory in VASP, a plane-wave PAW code, using AM05, a GGA functional, with spin. DFT starts from a learned potential's guess (PET-MAD or PET-OMat) where that lies near the starting structure, and from the starting structure too where the guess goes far. A few collinear magnetic orders are tried wherever a moment survives, and the relaxation keeps the starting symmetry unless such an order lowers it. All this is at 0 K, for perfectly ordered crystals, without zero-point energy, spin–orbit coupling, a Hubbard U or long-range dispersion forces. VASP gives the energies, forces and stresses, and our own optimiser moves the atoms and the cell, with the stress corrected for the finite cutoff.", "caveats": ["Holding 4f in the core can leave false steps in formation energy against La and Lu, which keep it in the valence. We haven't measured them in AM05. A frozen 4f shell overstates the lanthanides' contraction. In our r²SCAN tests against measured cells, insulators' volumes were typically 2% too large with Pr or Nd and 1 to 2% too small with Dy to Tm, against 0.5% too large with Y, La or Lu.", "Spin–orbit coupling, which is left out, may narrow this gap. In our tests on 266 insulators with bismuth, pooled over methods from PBE and r²SCAN to hybrids and G₀W₀, it took 0.45 eV off the gap in the median, and up to 1.7.", "Our PAW files hold the 4f electrons of Er in the core, as those of a trivalent ion, so its 4f moments and levels are left out unless a method treats that shell by name."]}, "notes": ["Er is calculated as trivalent, with its 4f electrons held in the core, so their moment and levels are left out.", "Holding 4f in the core can leave false steps in formation energy against La and Lu, which keep it in the valence. We haven't measured them in AM05. A frozen 4f shell overstates the lanthanides' contraction. In our r²SCAN tests against measured cells, insulators' volumes were typically 2% too large with Pr or Nd and 1 to 2% too small with Dy to Tm, against 0.5% too large with Y, La or Lu."], "values": {"volume_Å3_per_atom": 13.58, "density_g_per_cm3": 8.35, "band_gap_eV": 2.72, "least_direct_gap_eV": 3.05, "magnetic_order_without_4f_moments": "none"}, "structure": {"cell": {"a": 32.042, "b": 5.637, "c": 3.91}, "sites": [["Er", "4c", 0.1681, 0.25, 0.2396], ["Bi", "4c", 0.0268, 0.25, 0.7748], ["W", "4c", 0.2935, 0.25, 0.297], ["W", "4c", 0.4194, 0.25, 0.7875], ["O", "4c", 0.2386, 0.25, 0.2339], ["O", "4c", 0.2973, 0.25, 0.7541], ["O", "4c", 0.4255, 0.25, 0.2486], ["O", "8d", 0.0298, 0.5205, 0.2415], ["O", "8d", 0.1148, 0.5016, 0.2402], ["O", "8d", 0.1792, 0.0293, 0.7361]], "relaxed_in": "AM05", "starting_structure": "a calculated one from the Materials Project", "before_relaxation": {"space_group": "Pnma", "cell": {"a": 32.713, "b": 5.749, "c": 3.916}, "sites": [["Er", "4c", 0.1672, 0.25, 0.2399], ["Bi", "4c", 0.0267, 0.25, 0.7732], ["W", "4c", 0.2934, 0.25, 0.2684], ["W", "4c", 0.42, 0.25, 0.7629], ["O", "4c", 0.2382, 0.25, 0.2359], ["O", "4c", 0.2977, 0.25, 0.7479], ["O", "4c", 0.4267, 0.25, 0.2486], ["O", "8d", 0.0294, 0.5198, 0.2442], ["O", "8d", 0.1143, 0.5002, 0.2429], ["O", "8d", 0.1787, 0.0309, 0.7379]]}}, "notes_on_the_results": {"notes": ["Relaxed ErBiW₂O₉: space group Pnma, 52 atoms in the primitive cell, 13.58 Å³ per atom, 8.35 g/cm³", "Neighbours: Er has 7 O at 2.22 to 2.36 Å [2 more O at 3.03 Å]. Bi has 6 O (2 at 2.23, 2 at 2.38 and 2 at 2.59 Å). W1 has 5 O (4 at 1.78 to 1.82 and 1 at 2.13 Å) [WO₅ trigonal bipyramid]. W2 has 6 O (3 at 1.79 to 1.81 and 3 at 2.09 to 2.12 Å) [WO₆ octahedron, uneven bonds, angles 77 to 103°]. O1 and O5 have 1 W at 1.78 to 1.79 Å and 1 Er at 2.22 to 2.26 Å. O2 and O3 have 2 W (1 at 1.79 to 1.81 and 1 at 2.12 to 2.13 Å) (168 to 173° apart). O4 has 1 W at 2.09 Å and 3 Bi (1 at 2.23, 1 at 2.38 and 1 at 2.59 Å). O6 has 1 W at 1.82 Å and 2 Er at 2.33 and 2.36 Å. The shortest Bi–W distance is 3.45 Å, Er–W 3.53 Å, Bi–Bi 3.74 Å, Er–Er 3.91 Å and W–W 3.91 Å.", "Elemental O couldn't be calculated in AM05, so there is no formation energy.", "Magnetism: no moments survive from a start with parallel spins. Er's 4f moment is left out, since its 4f electrons are held in the core.", "Band gap (AM05): 2.72 eV, indirect, from a point near k = (0, 0.43, 0.5) to Γ. The least direct gap is 3.05 eV, at a point near k = (0, 0.23, 0). Spin–orbit coupling, which is left out, may narrow this gap. In our tests on 266 insulators with bismuth, pooled over methods from PBE and r²SCAN to hybrids and G₀W₀, it took 0.45 eV off the gap in the median, and up to 1.7. Here k is in the reciprocal axes of the conventional cell."]}, "run_times": {"this_calculation": ["The learned potential PET-OMat, first guess at the structure, which DFT may not use (52 atoms): 13 s on 4 vCPUs (AMD EPYC).", "VASP, AM05 single point, 2 runs (52 atoms): 29 min (36 k-points) and 3.4 h (18 k-points, spin-polarised, light settings) on 32 vCPUs (AMD EPYC).", "The learned potential PET-OMat, finite-difference Hessian to precondition DFT's relaxation (52 atoms): 18 s on 4 vCPUs (AMD EPYC).", "VASP, AM05 relaxation (52 atoms, 18 k-points, 9 steps): 2.0 h on 32 vCPUs (AMD EPYC).", "VASP, AM05 single point with band energies (52 atoms, 20 k-points, bands at 99 k-points): 61 min on 32 vCPUs (AMD EPYC).", "Together these used 221 vCPU-hours."]}}